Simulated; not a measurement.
{"material": "Ta on AlAs(001)", "family": "semiconductors under one contact", "design": {"semiconductor": "AlAs", "face": "(001)", "contact": "Ta"}, "name": "Ta on AlAs(001)", "semiconductor": "AlAs", "semiconductor_face": "(001)", "contact": "Ta", "contact_structure": "bcc", "contact_space_group": "Im-3m", "spin": "none, so any magnetic order is left out", "terminating_element": null, "segregated_element": null, "method": "Periodic cells of alternating semiconductor and contact, each with two interfaces and its own orientation of the contact, which takes the strain. The learned potential PET-MAD chose each cell's endings and arrangement. Our DFT code then relaxed all but the semiconductor's middle in r²SCAN (PAW, 480 eV). A barrier joins r²SCAN's Fermi level to the bulk's HSE06 band edges through the electrostatic potential in that middle, with spin–orbit coupling in the valence edge. It and the interface energy are means of the cell's two interfaces. The interface energy is against the bulk semiconductor and the strained contact, whose strain energy is the learned potential's, at the chemical potentials given, which are in the middle of any range that is left free, and against the pure element for any added atoms. That with no reservoir has each cell at the potentials that favour it least, of those that the two crystals allow. A relaxation has settled once its forces are under 0.12 eV/Å and the next step promises under 0.03 eV, or once they are under 0.35 eV/Å and two steps have gained under 0.03 eV.", "check_against_measurements": {"summary": "The calculated electron barriers were compared with 84 published values, for cleanly laid metals and a few silicides on 16 semiconductors, and their difference between two semiconductors under one contact was 0.42 eV off (root mean square), or 0.38 eV without two partly finished cases. Diamond, SiC, GaN and ZnO were then set aside, as their barriers had been 0.6 to 1.2 eV off in separate checks of changing the contact, and on the other eleven it was 0.30 eV off, against 0.58 eV for predicting none, with barriers that were 0.16 eV too low on average, and nearly 0.4 eV on ZnS, ZnTe and CdTe. The difference between two contacts on one III–V crystal was worse than predicting none, and so was that between two nitrides or other such compounds on Si or Ge. On Ge, counting a later comparison, six of the seven contacts that were calculated under 0.35 eV measure 0.49 to 0.60. The ordered alloys, InAs, GaSb, AlSb, AlP, BP, BAs, BeTe, CdSe, the polar faces of CdS, compound contacts on any of these but Si and Ge, hole barriers, interface energies and the effect of changing the face are unchecked.", "properties": {"electron barrier": {"bar": "missed, with an error in a change of 0.42 eV, against a bar of 0.40 and 1.50 for predicting no change, once two partly finished cases are counted", "least_change_taken_as_resolved": "0.45 eV"}}, "failed": {"a barrier's change between two contacts on one III–V crystal": "an error in a change of 0.22 eV, against a bar of 0.40 and 0.17 for predicting no change", "a barrier's change between two nitrides or other such compounds on Si or Ge": "an error in a change of 0.36 eV, against a bar of 0.40 and 0.26 for predicting no change"}}, "notes": ["arsenic's chemical potential is against its layers as r²SCAN relaxed them, which lie much further apart than in grey arsenic", "every interface is clean and at 0 K; the search lets the outer 3 to 4 Å of each crystal mix, which for a reactive metal can take up most or all of the contact, as that may be only 11 Å thick", "the search is short and can miss the lowest arrangement, and the barriers have no image lowering or band bending", "the k-mesh is shifted to leave out the zone's centre, so states at a band's very edge aren't sampled; a negative barrier means that the Fermi level lies in the band, and its size is rough", "VASP supplied the band edges' small steps from the k-mesh to the true extrema, and the spin–orbit shift"], "caution": "Some of these results are doubtful; see the notes after them.", "electron_barrier_eV": 0.79, "hole_barrier_eV": 1.2, "hse06_band_gap_eV": 1.99, "interface_energy_J_per_m2": 0.92, "interface_energy_with_no_reservoir_J_per_m2": 1.27, "values_are": "means over the cells", "cells_without_a_result": 0, "barrier_standard_error_eV": 0.15, "barrier_standard_error_is": "from the difference between a cell's two interfaces", "chemical_potentials_against_the_elements_eV": {"Al": -0.63, "As": -0.63, "Ta": 0.0}, "cells": [{"contact_face": "(110)", "contact_strains_percent": [5.2, -0.8], "area_angstrom2": 48.3, "formula": "Al24As29Ta36", "electron_barrier_eV": 0.67, "hole_barrier_eV": 1.33, "interface_energy_J_per_m2": 0.77, "rough_electron_barriers_at_the_semiconductors_upper_and_lower_faces_from_the_field_in_its_middle_eV": [0.35, 0.99], "k_mesh": [6, 4, 1], "largest_force_eV_per_angstrom": 0.101, "relaxation_settled": true, "thickest_mixed_layer_angstrom": 2.3, "contact_atoms": 36, "contact_atoms_over_3.6_angstrom_from_the_semiconductors": 20, "structure_from_the_learned_potential": {"lattice_angstrom": [[4.014, 4.014, 0.0], [-8.028, 4.014, 0.0], [-3.083, -1.373, 38.194]], "species": ["Ta", "Ta", "Ta", "Ta", "Ta", "Ta", "As", "Ta", "Ta", "Ta", "Ta", "Ta", "Ta", "As", "As", "As", "Al", "Al", "Al", "As", "As", "As", "Al", "Al", "Al", "As", "As", "As", "Al", "Al", "Al", "As", "As", "As", "Al", "Al", "Al", "As", "As", "As", "Al", "Al", "Al", "As", "As", "As", "Al", "Al", "Al", "As", "As", "As", "Al", "Al", "Al", "As", "As", "As", "Al", "Al", "Al", "As", "As", "As", "As", "Ta", "Ta", "Ta", "Ta", "Ta", "Ta", "Ta", "Ta", "Ta", "Ta", "Ta", "Ta", "Ta", "Ta", "Ta", "Ta", "Ta", "Ta", "Ta", "Ta", "Ta", "Ta", "Ta", "Ta"], "cartesian_positions_angstrom": [[1.786, 4.17, -15.62], [-2.877, 3.36, -15.532], [-0.895, 5.407, -15.498], [-0.196, 2.078, -15.505], [-3.598, 6.673, -15.466], [-5.582, 4.602, -15.464], [1.997, 2.504, -13.668], [-3.319, 4.854, -13.3], [-2.44, 1.867, -13.245], [0.145, 0.282, -13.19], [-0.457, 3.799, -13.196], [-5.31, 2.852, -13.111], [1.911, 3.656, -11.322], [-3.737, 6.415, -11.253], [-0.354, 1.992, -11.251], [-0.071, 5.526, -11.151], [-5.794, 4.838, -11.109], [-1.961, 6.01, -9.659], [-2.148, 1.964, -9.596], [-5.946, 4.149, -8.617], [1.986, 3.801, -8.579], [-2.052, 3.999, -8.354], [0.007, 0.015, -7.222], [0.057, 3.974, -7.073], [-4.082, 4.056, -7.021], [-4.007, 6.086, -5.686], [0.001, 1.962, -5.693], [-4.022, 1.996, -5.682], [-2.007, 2.007, -4.257], [-2.007, 6.021, -4.257], [2.007, 2.007, -4.257], [-2.007, 4.014, -2.838], [-6.021, 4.014, -2.838], [2.007, 4.014, -2.838], [0.0, 0.0, -1.419], [0.0, 4.014, -1.419], [-4.014, 4.014, -1.419], [0.0, 2.007, 0.0], [-4.014, 2.007, 0.0], [-4.014, 6.021, 0.0], [-2.007, 6.021, 1.419], [2.007, 2.007, 1.419], [-2.007, 2.007, 1.419], [-6.021, 4.014, 2.838], [2.007, 4.014, 2.838], [-2.007, 4.014, 2.838], [0.0, 4.014, 4.257], [-4.014, 4.014, 4.257], [0.0, 0.0, 4.257], [-4.027, 2.013, 5.717], [-4.003, 6.014, 5.718], [0.002, 2.006, 5.654], [-1.974, 2.037, 7.061], [-6.053, 5.991, 7.067], [-2.008, 6.023, 7.159], [2.017, 4.015, 8.412], [-1.984, 3.983, 8.597], [-6.04, 4.046, 8.612], [0.09, 4.268, 9.886], [-4.097, 7.78, 9.908], [-4.004, 4.017, 9.991], [-0.28, 6.153, 11.469], [-3.755, 5.88, 11.5], [0.927, 2.906, 11.713], [-0.934, 1.129, 11.722], [-3.974, 4.008, 13.386], [-1.973, 6.016, 13.486], [0.751, 4.77, 13.503], [-4.665, 7.314, 13.519], [-6.638, 5.25, 13.556], [-1.278, 2.817, 13.594], [-4.3, 5.661, 15.758], [-3.644, 2.384, 15.763], [1.047, 3.006, 15.774], [-0.962, 1.022, 15.785], [-6.318, 3.668, 15.8], [-1.627, 4.384, 15.813], [-4.654, 7.356, 18.087], [-1.964, 6.036, 18.078], [0.726, 4.693, 18.083], [-6.661, 5.354, 18.095], [-3.975, 4.025, 18.073], [-1.286, 2.682, 18.083], [-4.324, 5.663, 20.383], [-1.616, 4.391, 20.342], [1.053, 3.008, 20.416], [-6.338, 3.674, 20.393], [-3.615, 2.374, 20.384], [-0.963, 0.996, 20.405]]}, "structure_relaxed_in_r2scan": {"lattice_angstrom": [[4.014, 4.014, 0.0], [-8.028, 4.014, 0.0], [-3.064, -1.382, 38.164]], "species": ["Ta", "Ta", "Ta", "Ta", "Ta", "Ta", "As", "Ta", "Ta", "Ta", "Ta", "Ta", "Ta", "As", "As", "As", "Al", "Al", "Al", "As", "As", "As", "Al", "Al", "Al", "As", "As", "As", "Al", "Al", "Al", "As", "As", "As", "Al", "Al", "Al", "As", "As", "As", "Al", "Al", "Al", "As", "As", "As", "Al", "Al", "Al", "As", "As", "As", "Al", "Al", "Al", "As", "As", "As", "Al", "Al", "Al", "As", "As", "As", "As", "Ta", "Ta", "Ta", "Ta", "Ta", "Ta", "Ta", "Ta", "Ta", "Ta", "Ta", "Ta", "Ta", "Ta", "Ta", "Ta", "Ta", "Ta", "Ta", "Ta", "Ta", "Ta", "Ta", "Ta"], "cartesian_positions_angstrom": [[1.781, 4.172, -15.644], [-2.894, 3.362, -15.539], [-0.932, 5.423, -15.503], [-0.205, 2.078, -15.507], [-3.626, 6.684, -15.472], [-5.611, 4.598, -15.48], [2.013, 2.494, -13.67], [-3.394, 4.801, -13.244], [-2.434, 1.879, -13.226], [0.15, 0.292, -13.199], [-0.456, 3.797, -13.194], [-5.363, 2.801, -13.117], [1.895, 3.62, -11.321], [-3.72, 6.431, -11.249], [-0.343, 1.976, -11.258], [-0.061, 5.506, -11.142], [-5.74, 4.813, -11.123], [-1.942, 6.006, -9.653], [-2.15, 1.996, -9.619], [-5.931, 4.15, -8.602], [1.99, 3.824, -8.575], [-2.047, 4.007, -8.331], [0.016, 0.016, -7.231], [0.064, 3.979, -7.074], [-4.078, 4.051, -7.013], [-4.008, 6.09, -5.673], [0.005, 1.963, -5.681], [-4.021, 1.995, -5.663], [-2.007, 2.007, -4.257], [-2.007, 6.021, -4.257], [2.007, 2.007, -4.257], [-2.007, 4.014, -2.838], [-6.021, 4.014, -2.838], [2.007, 4.014, -2.838], [0.0, 0.0, -1.419], [0.0, 4.014, -1.419], [-4.014, 4.014, -1.419], [0.0, 2.007, 0.0], [-4.014, 2.007, 0.0], [-4.014, 6.021, 0.0], [-2.007, 6.021, 1.419], [2.007, 2.007, 1.419], [-2.007, 2.007, 1.419], [-6.021, 4.014, 2.838], [2.007, 4.014, 2.838], [-2.007, 4.014, 2.838], [0.0, 4.014, 4.257], [-4.014, 4.014, 4.257], [0.0, 0.0, 4.257], [-4.022, 2.015, 5.704], [-3.997, 6.014, 5.705], [0.005, 2.007, 5.642], [-1.97, 2.029, 7.066], [-6.047, 6.0, 7.068], [-2.001, 6.023, 7.165], [2.018, 4.016, 8.419], [-1.966, 3.975, 8.587], [-6.041, 4.053, 8.591], [0.092, 4.251, 9.927], [-4.085, 7.796, 9.933], [-4.0, 4.014, 9.979], [-0.305, 6.168, 11.452], [-3.675, 5.874, 11.453], [1.002, 2.911, 11.752], [-0.933, 1.134, 11.75], [-3.989, 4.012, 13.398], [-1.986, 6.015, 13.493], [0.719, 4.807, 13.509], [-4.674, 7.256, 13.51], [-6.666, 5.198, 13.587], [-1.3, 2.846, 13.597], [-4.32, 5.659, 15.773], [-3.643, 2.383, 15.767], [1.042, 3.015, 15.757], [-0.981, 1.008, 15.774], [-6.328, 3.665, 15.814], [-1.633, 4.379, 15.824], [-4.676, 7.351, 18.08], [-1.982, 6.036, 18.06], [0.729, 4.68, 18.066], [-6.676, 5.353, 18.073], [-3.99, 4.033, 18.069], [-1.297, 2.687, 18.061], [-4.319, 5.682, 20.376], [-1.63, 4.391, 20.32], [1.036, 3.002, 20.375], [-6.329, 3.684, 20.374], [-3.622, 2.366, 20.371], [-0.969, 0.987, 20.348]]}}, {"contact_face": "(211)", "contact_strains_percent": [1.2, -0.8], "area_angstrom2": 80.6, "formula": "Al40As45Ta59", "electron_barrier_eV": 0.84, "hole_barrier_eV": 1.16, "interface_energy_J_per_m2": 0.88, "rough_electron_barriers_at_the_semiconductors_upper_and_lower_faces_from_the_field_in_its_middle_eV": [0.89, 0.78], "k_mesh": [6, 2, 1], "largest_force_eV_per_angstrom": 0.145, "relaxation_settled": true, "thickest_mixed_layer_angstrom": 1.6, "contact_atoms": 59, "contact_atoms_over_3.6_angstrom_from_the_semiconductors": 28, "structure_from_the_learned_potential": {"lattice_angstrom": [[4.014, 4.014, 0.0], [-12.041, 8.028, 0.0], [5.307, -4.254, 36.998]], "species": ["Ta", "Ta", "Ta", "Ta", "Ta", "Ta", "Ta", "Ta", "Ta", "Ta", "Ta", "Ta", "As", "As", "Ta", "Ta", "Ta", "Ta", "As", "As", "Ta", "As", "Al", "Al", "Al", "Al", "Al", "As", "As", "As", "As", "As", "Al", "Al", "Al", "Al", "Al", "As", "As", "As", "As", "As", "Al", "Al", "Al", "Al", "Al", "As", "As", "As", "As", "As", "Al", "Al", "Al", "Al", "Al", "As", "As", "As", "As", "As", "Al", "Al", "Al", "Al", "Al", "As", "As", "As", "As", "As", "Al", "Al", "Al", "Al", "Al", "As", "As", "As", "As", "As", "Al", "Al", "Al", "Al", "Al", "As", "As", "As", "As", "As", "Al", "Al", "Al", "Al", "Al", "Ta", "Ta", "As", "As", "As", "Ta", "Ta", "Ta", "Ta", "As", "As", "Ta", "Ta", "Ta", "Ta", "Ta", "Ta", "Ta", "Ta", "Ta", "Ta", "Ta", "Ta", "Ta", "Ta", "Ta", "Ta", "Ta", "Ta", "Ta", "Ta", "Ta", "Ta", "Ta", "Ta", "Ta", "Ta", "Ta", "Ta", "Ta", "Ta", "Ta", "Ta", "Ta", "Ta", "Ta", "Ta"], "cartesian_positions_angstrom": [[-7.13, 5.932, -15.117], [-3.865, 2.586, -14.904], [-5.163, 7.906, -14.994], [-8.6, 11.301, -15.002], [-10.603, 9.262, -14.989], [-1.897, 4.553, -14.797], [-8.201, 8.254, -13.805], [-6.156, 10.24, -13.803], [0.418, 3.621, -13.547], [-4.944, 4.788, -13.492], [-2.972, 6.806, -13.463], [-1.565, 1.573, -13.496], [-7.784, 5.256, -12.691], [-0.499, 6.089, -12.369], [-9.306, 10.463, -12.447], [-5.884, 7.363, -12.383], [-11.244, 8.396, -12.367], [-2.377, 3.954, -11.995], [-7.051, 9.672, -11.391], [-0.164, 2.552, -11.225], [-8.744, 7.424, -11.284], [-4.205, 5.804, -11.168], [2.174, 4.588, -10.962], [-10.065, 9.874, -9.914], [-6.662, 6.18, -9.88], [-2.122, 6.043, -9.919], [-5.428, 9.819, -9.35], [-2.061, 3.885, -8.839], [-6.064, 4.083, -8.638], [1.959, 3.975, -8.594], [-9.973, 7.992, -8.374], [-5.99, 7.84, -8.199], [-3.974, 4.027, -7.264], [-0.117, 4.053, -7.259], [3.942, 4.062, -7.122], [-3.903, 7.927, -6.984], [-8.018, 8.073, -6.899], [-0.012, 2.071, -5.739], [-8.024, 5.98, -5.644], [-8.034, 10.126, -5.639], [-0.016, 6.04, -5.774], [-3.989, 5.915, -5.66], [-6.021, 10.034, -4.257], [-2.007, 6.021, -4.257], [-6.021, 6.021, -4.257], [-10.034, 10.034, -4.257], [-2.007, 2.007, -4.257], [-10.034, 8.028, -2.838], [-2.007, 8.028, -2.838], [-6.021, 8.028, -2.838], [2.007, 4.014, -2.838], [-2.007, 4.014, -2.838], [-4.014, 8.028, -1.419], [0.0, 4.014, -1.419], [-4.014, 4.014, -1.419], [-8.028, 8.028, -1.419], [4.014, 4.014, -1.419], [-8.028, 6.021, 0.0], [0.0, 6.021, 0.0], [-4.014, 6.021, 0.0], [-8.028, 10.034, 0.0], [0.0, 2.007, 0.0], [-2.007, 6.021, 1.419], [2.007, 2.007, 1.419], [-2.007, 2.007, 1.419], [-6.021, 6.021, 1.419], [-6.021, 10.034, 1.419], [-2.007, 8.028, 2.838], [2.007, 4.014, 2.838], [-2.007, 4.014, 2.838], [-6.021, 8.028, 2.838], [-10.034, 8.028, 2.838], [0.0, 4.014, 4.257], [-8.028, 8.028, 4.257], [4.014, 4.014, 4.257], [-4.014, 4.014, 4.257], [-4.014, 8.028, 4.257], [-0.038, 6.036, 5.7], [-8.052, 10.021, 5.639], [-0.005, 2.01, 5.709], [-3.985, 6.003, 5.692], [-8.003, 6.033, 5.706], [-6.067, 10.099, 7.03], [-10.007, 10.03, 7.108], [-2.052, 2.037, 7.105], [-5.963, 5.954, 7.12], [-2.018, 6.043, 7.176], [-5.928, 8.072, 8.355], [2.091, 4.012, 8.429], [-1.964, 4.042, 8.621], [-10.151, 8.003, 8.612], [-2.086, 8.027, 8.67], [-7.911, 7.61, 9.593], [0.146, 3.324, 9.767], [-4.484, 9.021, 10.096], [-0.204, 0.726, 10.126], [-3.895, 3.961, 10.119], [-2.324, 7.884, 11.332], [-10.016, 7.35, 11.389], [-4.695, 6.141, 11.47], [-7.631, 9.18, 11.574], [1.272, 4.768, 11.579], [-7.439, 6.237, 12.383], [3.161, 3.271, 12.581], [-0.188, 6.659, 12.611], [-5.39, 8.301, 12.661], [-2.074, 4.56, 12.898], [1.067, 1.292, 12.981], [-3.136, 7.049, 13.854], [0.271, 3.732, 13.904], [-1.775, 1.726, 13.905], [-5.203, 5.065, 13.904], [-8.518, 8.416, 13.965], [-6.53, 10.476, 13.978], [-6.165, 7.412, 15.216], [-4.16, 9.446, 15.232], [-0.851, 6.03, 15.249], [2.491, 2.673, 15.303], [-2.885, 3.984, 15.324], [0.426, 0.642, 15.426], [-3.872, 6.391, 16.554], [-7.24, 9.701, 16.647], [1.487, 5.017, 16.593], [-5.878, 4.37, 16.599], [-9.244, 7.693, 16.679], [-0.519, 3.021, 16.603], [-4.889, 8.716, 17.981], [3.792, 3.976, 18.058], [-3.544, 3.369, 17.964], [-6.901, 6.711, 17.972], [1.789, 1.98, 18.033], [-1.534, 5.378, 17.924], [-9.93, 7.006, 19.386], [-1.181, 2.343, 19.278], [-4.576, 5.734, 19.305], [-7.928, 9.009, 19.395], [0.823, 4.342, 19.311], [-2.566, 7.732, 19.304], [1.121, 1.286, 20.788], [-2.192, 4.705, 20.597], [-5.61, 8.062, 20.726], [3.124, 3.285, 20.781], [-0.194, 6.715, 20.577], [-7.613, 6.058, 20.744]]}, "structure_relaxed_in_r2scan": {"lattice_angstrom": [[4.014, 4.014, 0.0], [-12.041, 8.028, 0.0], [5.386, -4.238, 36.998]], "species": ["Ta", "Ta", "Ta", "Ta", "Ta", "Ta", "Ta", "Ta", "Ta", "Ta", "Ta", "Ta", "As", "As", "Ta", "Ta", "Ta", "Ta", "As", "As", "Ta", "As", "Al", "Al", "Al", "Al", "Al", "As", "As", "As", "As", "As", "Al", "Al", "Al", "Al", "Al", "As", "As", "As", "As", "As", "Al", "Al", "Al", "Al", "Al", "As", "As", "As", "As", "As", "Al", "Al", "Al", "Al", "Al", "As", "As", "As", "As", "As", "Al", "Al", "Al", "Al", "Al", "As", "As", "As", "As", "As", "Al", "Al", "Al", "Al", "Al", "As", "As", "As", "As", "As", "Al", "Al", "Al", "Al", "Al", "As", "As", "As", "As", "As", "Al", "Al", "Al", "Al", "Al", "Ta", "Ta", "As", "As", "As", "Ta", "Ta", "Ta", "Ta", "As", "As", "Ta", "Ta", "Ta", "Ta", "Ta", "Ta", "Ta", "Ta", "Ta", "Ta", "Ta", "Ta", "Ta", "Ta", "Ta", "Ta", "Ta", "Ta", "Ta", "Ta", "Ta", "Ta", "Ta", "Ta", "Ta", "Ta", "Ta", "Ta", "Ta", "Ta", "Ta", "Ta", "Ta", "Ta", "Ta", "Ta"], "cartesian_positions_angstrom": [[-7.16, 5.964, -15.146], [-3.854, 2.594, -14.9], [-5.172, 7.933, -15.039], [-8.606, 11.301, -15.0], [-10.601, 9.262, -14.974], [-1.885, 4.577, -14.804], [-8.226, 8.223, -13.786], [-6.192, 10.234, -13.805], [0.43, 3.614, -13.557], [-4.969, 4.827, -13.536], [-2.987, 6.831, -13.505], [-1.552, 1.55, -13.491], [-7.803, 5.322, -12.699], [-0.555, 6.084, -12.35], [-9.315, 10.468, -12.397], [-5.899, 7.412, -12.376], [-11.238, 8.404, -12.333], [-2.433, 3.864, -12.024], [-7.036, 9.676, -11.354], [-0.128, 2.564, -11.217], [-8.692, 7.454, -11.233], [-4.217, 5.805, -11.209], [2.21, 4.644, -10.893], [-10.007, 9.935, -9.857], [-6.612, 6.135, -9.889], [-2.102, 6.051, -10.01], [-5.428, 9.791, -9.346], [-2.057, 3.919, -8.828], [-6.062, 4.054, -8.635], [1.955, 3.999, -8.535], [-9.974, 7.982, -8.379], [-5.988, 7.817, -8.187], [-3.973, 4.028, -7.27], [-0.138, 4.051, -7.238], [3.954, 4.071, -7.105], [-3.9, 7.908, -6.989], [-8.02, 8.063, -6.906], [-0.014, 2.072, -5.715], [-8.022, 5.968, -5.64], [-8.031, 10.118, -5.635], [-0.017, 6.044, -5.76], [-3.99, 5.907, -5.648], [-6.021, 10.034, -4.257], [-2.007, 6.021, -4.257], [-6.021, 6.021, -4.257], [-10.034, 10.034, -4.257], [-2.007, 2.007, -4.257], [-10.034, 8.028, -2.838], [-2.007, 8.028, -2.838], [-6.021, 8.028, -2.838], [2.007, 4.014, -2.838], [-2.007, 4.014, -2.838], [-4.014, 8.028, -1.419], [0.0, 4.014, -1.419], [-4.014, 4.014, -1.419], [-8.028, 8.028, -1.419], [4.014, 4.014, -1.419], [-8.028, 6.021, 0.0], [0.0, 6.021, 0.0], [-4.014, 6.021, 0.0], [-8.028, 10.034, 0.0], [0.0, 2.007, 0.0], [-2.007, 6.021, 1.419], [2.007, 2.007, 1.419], [-2.007, 2.007, 1.419], [-6.021, 6.021, 1.419], [-6.021, 10.034, 1.419], [-2.007, 8.028, 2.838], [2.007, 4.014, 2.838], [-2.007, 4.014, 2.838], [-6.021, 8.028, 2.838], [-10.034, 8.028, 2.838], [0.0, 4.014, 4.257], [-8.028, 8.028, 4.257], [4.014, 4.014, 4.257], [-4.014, 4.014, 4.257], [-4.014, 8.028, 4.257], [-0.046, 6.036, 5.691], [-8.058, 10.023, 5.625], [-0.007, 2.007, 5.699], [-3.979, 6.006, 5.676], [-8.007, 6.032, 5.695], [-6.078, 10.085, 7.024], [-10.008, 10.01, 7.105], [-2.057, 2.026, 7.097], [-5.958, 5.967, 7.098], [-2.026, 6.034, 7.182], [-5.92, 8.068, 8.339], [2.074, 3.998, 8.415], [-1.963, 4.028, 8.605], [-10.159, 7.986, 8.597], [-2.069, 8.046, 8.648], [-7.902, 7.62, 9.59], [0.137, 3.318, 9.792], [-4.345, 8.977, 9.988], [-0.234, 0.714, 10.096], [-3.855, 3.966, 10.147], [-2.314, 7.826, 11.328], [-10.039, 7.344, 11.384], [-4.699, 6.144, 11.399], [-7.684, 9.209, 11.524], [1.282, 4.793, 11.553], [-7.472, 6.228, 12.364], [3.149, 3.278, 12.584], [-0.199, 6.662, 12.626], [-5.427, 8.31, 12.552], [-2.15, 4.59, 12.867], [1.045, 1.304, 12.961], [-3.16, 7.056, 13.843], [0.255, 3.747, 13.894], [-1.775, 1.718, 13.891], [-5.197, 5.071, 13.862], [-8.535, 8.407, 13.94], [-6.543, 10.453, 13.949], [-6.174, 7.408, 15.185], [-4.19, 9.449, 15.189], [-0.868, 6.027, 15.248], [2.469, 2.664, 15.298], [-2.894, 3.984, 15.319], [0.443, 0.627, 15.412], [-3.886, 6.393, 16.513], [-7.234, 9.685, 16.587], [1.487, 5.025, 16.602], [-5.876, 4.394, 16.535], [-9.223, 7.673, 16.645], [-0.519, 3.006, 16.605], [-4.879, 8.715, 17.948], [3.827, 3.987, 18.028], [-3.519, 3.386, 17.933], [-6.867, 6.697, 17.947], [1.827, 1.968, 18.01], [-1.518, 5.389, 17.895], [-9.893, 7.004, 19.388], [-1.147, 2.353, 19.276], [-4.521, 5.744, 19.322], [-7.874, 9.008, 19.4], [0.864, 4.357, 19.302], [-2.53, 7.753, 19.285], [1.165, 1.292, 20.762], [-2.14, 4.724, 20.635], [-5.538, 8.067, 20.742], [3.186, 3.305, 20.752], [-0.154, 6.733, 20.561], [-7.541, 6.062, 20.77]]}}, {"contact_face": "(110)", "contact_strains_percent": [3.9, 0.4], "area_angstrom2": 80.6, "formula": "Al41As46Ta61", "electron_barrier_eV": 0.85, "hole_barrier_eV": 1.14, "interface_energy_J_per_m2": 1.03, "rough_electron_barriers_at_the_semiconductors_upper_and_lower_faces_from_the_field_in_its_middle_eV": [0.35, 1.36], "k_mesh": [6, 2, 1], "largest_force_eV_per_angstrom": 0.078, "relaxation_settled": true, "thickest_mixed_layer_angstrom": 0.4, "contact_atoms": 61, "contact_atoms_over_3.6_angstrom_from_the_semiconductors": 40, "structure_from_the_learned_potential": {"lattice_angstrom": [[4.014, 4.014, 0.0], [-12.041, 8.028, 0.0], [0.304, -1.751, 37.746]], "species": ["Ta", "Ta", "Ta", "Ta", "Ta", "Ta", "Ta", "Ta", "Ta", "Ta", "Ta", "Ta", "Ta", "Ta", "Ta", "Ta", "Ta", "Ta", "Ta", "Ta", "As", "As", "As", "As", "As", "As", "Al", "Al", "Al", "Al", "Al", "Al", "As", "As", "As", "As", "As", "Al", "Al", "Al", "Al", "Al", "As", "As", "As", "As", "As", "Al", "Al", "Al", "Al", "Al", "As", "As", "As", "As", "As", "Al", "Al", "Al", "Al", "Al", "As", "As", "As", "As", "As", "Al", "Al", "Al", "Al", "Al", "As", "As", "As", "As", "As", "Al", "Al", "Al", "Al", "Al", "As", "As", "As", "As", "As", "Al", "Al", "Al", "Al", "Al", "As", "As", "As", "As", "As", "Al", "Al", "Al", "Al", "Ta", "Al", "As", "As", "As", "As", "As", "Ta", "Ta", "Ta", "Ta", "Ta", "Ta", "Ta", "Ta", "Ta", "Ta", "Ta", "Ta", "Ta", "Ta", "Ta", "Ta", "Ta", "Ta", "Ta", "Ta", "Ta", "Ta", "Ta", "Ta", "Ta", "Ta", "Ta", "Ta", "Ta", "Ta", "Ta", "Ta", "Ta", "Ta", "Ta", "Ta", "Ta", "Ta", "Ta", "Ta"], "cartesian_positions_angstrom": [[-2.53, 6.878, -15.393], [-10.563, 8.896, -15.399], [-3.339, 4.076, -15.389], [-5.766, 5.67, -15.382], [-7.352, 10.097, -15.388], [-0.075, 5.301, -15.378], [2.304, 3.695, -15.373], [-0.897, 2.496, -15.35], [-8.14, 7.29, -15.352], [-4.969, 8.473, -15.342], [-4.154, 6.187, -13.141], [-9.019, 9.522, -13.137], [-1.699, 4.742, -13.128], [-0.088, 0.221, -13.112], [-9.735, 6.717, -13.108], [-4.976, 3.449, -13.1], [-7.347, 4.975, -13.093], [0.701, 3.126, -13.041], [-2.418, 1.949, -13.032], [-6.551, 7.886, -12.972], [-3.353, 4.144, -11.28], [-7.425, 10.024, -11.231], [-0.032, 5.149, -11.209], [-7.979, 6.667, -11.125], [-4.673, 7.765, -11.124], [-0.48, 1.88, -11.088], [-10.312, 8.558, -10.959], [2.378, 3.372, -10.946], [-5.728, 5.313, -10.858], [-2.371, 6.509, -10.787], [-2.32, 2.078, -9.498], [-5.715, 9.968, -9.418], [-1.993, 8.001, -8.723], [1.992, 3.873, -8.512], [-10.02, 8.193, -8.495], [-2.035, 4.231, -8.485], [-6.012, 7.811, -8.434], [-4.03, 4.003, -7.152], [-3.98, 8.026, -7.149], [-0.007, 0.014, -7.121], [-0.075, 3.947, -7.094], [-7.971, 8.09, -7.055], [-0.007, 1.979, -5.659], [-8.024, 6.023, -5.694], [-8.025, 10.081, -5.656], [0.001, 6.005, -5.705], [-4.014, 6.014, -5.695], [-6.021, 10.034, -4.257], [-2.007, 6.021, -4.257], [-6.021, 6.021, -4.257], [-10.034, 10.034, -4.257], [-2.007, 2.007, -4.257], [-10.034, 8.028, -2.838], [-2.007, 8.028, -2.838], [-6.021, 8.028, -2.838], [2.007, 4.014, -2.838], [-2.007, 4.014, -2.838], [-4.014, 8.028, -1.419], [0.0, 4.014, -1.419], [-4.014, 4.014, -1.419], [-8.028, 8.028, -1.419], [4.014, 4.014, -1.419], [-8.028, 6.021, 0.0], [0.0, 6.021, 0.0], [-4.014, 6.021, 0.0], [-8.028, 10.034, 0.0], [0.0, 2.007, 0.0], [-2.007, 6.021, 1.419], [2.007, 2.007, 1.419], [-2.007, 2.007, 1.419], [-6.021, 6.021, 1.419], [-6.021, 10.034, 1.419], [-2.007, 8.028, 2.838], [2.007, 4.014, 2.838], [-2.007, 4.014, 2.838], [-6.021, 8.028, 2.838], [-10.034, 8.028, 2.838], [0.0, 4.014, 4.257], [-8.028, 8.028, 4.257], [4.014, 4.014, 4.257], [-4.014, 4.014, 4.257], [-4.014, 8.028, 4.257], [-0.073, 6.03, 5.708], [-7.961, 10.031, 5.7], [0.002, 2.014, 5.633], [-4.056, 6.013, 5.729], [-7.979, 6.013, 5.712], [-2.014, 1.988, 6.991], [2.016, 2.083, 6.996], [-5.941, 10.004, 7.129], [-2.085, 6.009, 7.165], [-6.027, 6.009, 7.207], [-9.963, 8.113, 8.357], [-2.01, 3.894, 8.487], [2.004, 4.064, 8.479], [-2.254, 8.025, 8.704], [-5.797, 8.009, 8.742], [-4.114, 3.586, 9.699], [-7.962, 8.511, 9.716], [0.087, 0.134, 9.738], [-0.004, 3.914, 9.903], [-6.176, 6.194, 10.886], [-3.97, 8.066, 10.852], [0.571, 1.951, 11.245], [-3.758, 5.326, 11.292], [-8.646, 6.854, 11.302], [-7.92, 10.38, 11.345], [-0.374, 5.805, 11.401], [-5.37, 3.982, 13.121], [-7.104, 8.318, 13.104], [0.128, 3.617, 13.195], [-0.669, 0.667, 13.21], [-9.608, 9.913, 13.209], [-4.728, 6.798, 13.227], [-10.276, 7.095, 13.244], [-2.185, 5.222, 13.272], [-7.74, 5.465, 13.258], [-2.879, 2.423, 13.389], [-3.006, 7.362, 15.453], [-5.469, 8.947, 15.441], [0.924, 1.291, 15.464], [-8.649, 7.738, 15.454], [1.785, 4.136, 15.482], [-3.838, 4.557, 15.485], [-7.894, 10.524, 15.482], [-0.565, 5.791, 15.513], [-6.244, 6.148, 15.514], [-1.365, 2.978, 15.553], [-9.465, 9.944, 17.775], [-10.257, 7.131, 17.77], [0.201, 3.546, 17.805], [-0.615, 0.716, 17.79], [-2.223, 5.161, 17.792], [-3.011, 2.346, 17.814], [-4.634, 6.755, 17.774], [-5.428, 3.948, 17.791], [-7.059, 8.346, 17.766], [-7.857, 5.529, 17.771], [0.998, 1.334, 20.092], [-7.841, 10.555, 20.069], [-1.414, 2.942, 20.09], [1.811, 4.147, 20.097], [-3.839, 4.541, 20.084], [-0.616, 5.746, 20.081], [-6.249, 6.143, 20.091], [-3.039, 7.344, 20.092], [-8.652, 7.744, 20.071], [-5.438, 8.948, 20.077]]}, "structure_relaxed_in_r2scan": {"lattice_angstrom": [[4.014, 4.014, 0.0], [-12.041, 8.028, 0.0], [0.293, -1.737, 37.774]], "species": ["Ta", "Ta", "Ta", "Ta", "Ta", "Ta", "Ta", "Ta", "Ta", "Ta", "Ta", "Ta", "Ta", "Ta", "Ta", "Ta", "Ta", "Ta", "Ta", "Ta", "As", "As", "As", "As", "As", "As", "Al", "Al", "Al", "Al", "Al", "Al", "As", "As", "As", "As", "As", "Al", "Al", "Al", "Al", "Al", "As", "As", "As", "As", "As", "Al", "Al", "Al", "Al", "Al", "As", "As", "As", "As", "As", "Al", "Al", "Al", "Al", "Al", "As", "As", "As", "As", "As", "Al", "Al", "Al", "Al", "Al", "As", "As", "As", "As", "As", "Al", "Al", "Al", "Al", "Al", "As", "As", "As", "As", "As", "Al", "Al", "Al", "Al", "Al", "As", "As", "As", "As", "As", "Al", "Al", "Al", "Al", "Ta", "Al", "As", "As", "As", "As", "As", "Ta", "Ta", "Ta", "Ta", "Ta", "Ta", "Ta", "Ta", "Ta", "Ta", "Ta", "Ta", "Ta", "Ta", "Ta", "Ta", "Ta", "Ta", "Ta", "Ta", "Ta", "Ta", "Ta", "Ta", "Ta", "Ta", "Ta", "Ta", "Ta", "Ta", "Ta", "Ta", "Ta", "Ta", "Ta", "Ta", "Ta", "Ta", "Ta", "Ta"], "cartesian_positions_angstrom": [[-2.499, 6.856, -15.442], [-10.55, 8.839, -15.423], [-3.308, 4.055, -15.421], [-5.734, 5.649, -15.417], [-7.339, 10.044, -15.433], [-0.058, 5.268, -15.432], [2.321, 3.652, -15.398], [-0.879, 2.472, -15.379], [-8.129, 7.237, -15.406], [-4.935, 8.453, -15.384], [-4.121, 6.192, -13.168], [-9.002, 9.448, -13.134], [-1.686, 4.703, -13.163], [-0.076, 0.165, -13.119], [-9.735, 6.641, -13.169], [-4.941, 3.443, -13.144], [-7.305, 4.962, -13.125], [0.742, 3.06, -13.061], [-2.372, 1.894, -13.09], [-6.492, 7.84, -13.046], [-3.366, 4.204, -11.27], [-7.445, 10.062, -11.228], [-0.03, 5.201, -11.228], [-8.027, 6.812, -11.187], [-4.661, 7.852, -11.146], [-0.477, 1.924, -11.091], [-10.373, 8.582, -10.91], [2.386, 3.427, -10.906], [-5.706, 5.422, -10.835], [-2.376, 6.582, -10.815], [-2.334, 2.138, -9.5], [-5.728, 9.916, -9.45], [-2.003, 8.03, -8.754], [1.972, 3.932, -8.504], [-10.009, 8.128, -8.487], [-2.024, 4.257, -8.433], [-6.024, 7.796, -8.39], [-4.031, 4.01, -7.143], [-3.99, 8.025, -7.136], [-0.009, 0.014, -7.131], [-0.078, 3.957, -7.053], [-7.973, 8.08, -7.022], [0.002, 1.97, -5.648], [-8.029, 6.015, -5.671], [-8.033, 10.089, -5.649], [-0.0, 6.017, -5.682], [-4.013, 6.017, -5.68], [-6.021, 10.034, -4.257], [-2.007, 6.021, -4.257], [-6.021, 6.021, -4.257], [-10.034, 10.034, -4.257], [-2.007, 2.007, -4.257], [-10.034, 8.028, -2.838], [-2.007, 8.028, -2.838], [-6.021, 8.028, -2.838], [2.007, 4.014, -2.838], [-2.007, 4.014, -2.838], [-4.014, 8.028, -1.419], [0.0, 4.014, -1.419], [-4.014, 4.014, -1.419], [-8.028, 8.028, -1.419], [4.014, 4.014, -1.419], [-8.028, 6.021, 0.0], [0.0, 6.021, 0.0], [-4.014, 6.021, 0.0], [-8.028, 10.034, 0.0], [0.0, 2.007, 0.0], [-2.007, 6.021, 1.419], [2.007, 2.007, 1.419], [-2.007, 2.007, 1.419], [-6.021, 6.021, 1.419], [-6.021, 10.034, 1.419], [-2.007, 8.028, 2.838], [2.007, 4.014, 2.838], [-2.007, 4.014, 2.838], [-6.021, 8.028, 2.838], [-10.034, 8.028, 2.838], [0.0, 4.014, 4.257], [-8.028, 8.028, 4.257], [4.014, 4.014, 4.257], [-4.014, 4.014, 4.257], [-4.014, 8.028, 4.257], [-0.078, 6.028, 5.693], [-7.962, 10.036, 5.686], [-0.0, 2.014, 5.622], [-4.065, 6.009, 5.715], [-7.985, 6.014, 5.71], [-2.019, 1.991, 6.98], [2.015, 2.079, 6.988], [-5.949, 10.011, 7.134], [-2.096, 6.012, 7.153], [-6.031, 6.007, 7.215], [-9.966, 8.119, 8.355], [-2.003, 3.906, 8.46], [1.994, 4.064, 8.454], [-2.222, 8.007, 8.691], [-5.816, 8.019, 8.722], [-4.078, 3.591, 9.724], [-7.974, 8.505, 9.766], [0.07, 0.143, 9.726], [-0.01, 3.914, 9.9], [-6.187, 6.269, 10.976], [-3.918, 8.042, 10.776], [0.55, 1.958, 11.23], [-3.744, 5.342, 11.288], [-8.706, 6.868, 11.333], [-7.945, 10.404, 11.369], [-0.347, 5.803, 11.418], [-5.34, 4.002, 13.145], [-7.107, 8.299, 13.142], [0.131, 3.63, 13.187], [-0.675, 0.663, 13.183], [-9.65, 9.884, 13.207], [-4.697, 6.818, 13.222], [-10.3, 7.092, 13.29], [-2.167, 5.244, 13.27], [-7.747, 5.452, 13.234], [-2.814, 2.46, 13.365], [-2.975, 7.368, 15.463], [-5.474, 8.93, 15.466], [0.939, 1.273, 15.502], [-8.658, 7.724, 15.51], [1.782, 4.131, 15.487], [-3.816, 4.586, 15.523], [-7.911, 10.498, 15.517], [-0.542, 5.809, 15.536], [-6.243, 6.141, 15.536], [-1.368, 2.979, 15.582], [-9.452, 9.928, 17.79], [-10.268, 7.114, 17.793], [0.207, 3.532, 17.786], [-0.627, 0.7, 17.8], [-2.211, 5.172, 17.789], [-2.988, 2.358, 17.831], [-4.624, 6.756, 17.764], [-5.408, 3.97, 17.815], [-7.058, 8.316, 17.787], [-7.866, 5.514, 17.78], [1.012, 1.318, 20.112], [-7.836, 10.529, 20.08], [-1.394, 2.953, 20.083], [1.81, 4.124, 20.08], [-3.823, 4.556, 20.074], [-0.602, 5.746, 20.067], [-6.247, 6.116, 20.083], [-3.016, 7.333, 20.089], [-8.662, 7.709, 20.087], [-5.427, 8.92, 20.073]]}}, {"contact_face": "(211)", "contact_strains_percent": [4.1, -0.8], "area_angstrom2": 96.7, "formula": "Al48As53Ta65", "electron_barrier_eV": 0.82, "hole_barrier_eV": 1.18, "interface_energy_J_per_m2": 1.0, "rough_electron_barriers_at_the_semiconductors_upper_and_lower_faces_from_the_field_in_its_middle_eV": [0.74, 0.9], "k_mesh": [6, 2, 1], "largest_force_eV_per_angstrom": 0.076, "relaxation_settled": true, "thickest_mixed_layer_angstrom": 1.7, "contact_atoms": 65, "contact_atoms_over_3.6_angstrom_from_the_semiconductors": 31, "structure_from_the_learned_potential": {"lattice_angstrom": [[4.014, 4.014, 0.0], [-12.041, 12.041, 0.0], [-5.183, 4.622, 35.584]], "species": ["Ta", "Ta", "Ta", "Ta", "Ta", "Ta", "Ta", "Ta", "Ta", "Ta", "Ta", "Ta", "Ta", "Ta", "As", "As", "As", "As", "Ta", "Ta", "Ta", "As", "Al", "Al", "Al", "Al", "Al", "Al", "As", "As", "As", "As", "As", "As", "Al", "Al", "Al", "Al", "Al", "Al", "As", "As", "As", "As", "As", "As", "Al", "Al", "Al", "Al", "Al", "Al", "As", "As", "As", "As", "As", "As", "Al", "Al", "Al", "Al", "Al", "Al", "As", "As", "As", "As", "As", "As", "Al", "Al", "Al", "Al", "Al", "Al", "As", "As", "As", "As", "As", "As", "Al", "Al", "Al", "Al", "Al", "Al", "As", "As", "As", "As", "As", "As", "Al", "Al", "Al", "Al", "Al", "Al", "As", "As", "As", "As", "As", "As", "Al", "Al", "Al", "Al", "Al", "Al", "Ta", "Ta", "As", "As", "As", "Ta", "Ta", "Ta", "Ta", "As", "As", "As", "Ta", "Ta", "Ta", "Ta", "Ta", "Ta", "Ta", "Ta", "Ta", "Ta", "Ta", "Ta", "Ta", "Ta", "Ta", "Ta", "Ta", "Ta", "Ta", "Ta", "Ta", "Ta", "Ta", "Ta", "Ta", "Ta", "Ta", "Ta", "Ta", "Ta", "Ta", "Ta", "Ta", "Ta", "Ta", "Ta", "Ta", "Ta", "Ta", "Ta", "Ta", "Ta"], "cartesian_positions_angstrom": [[-1.609, 7.419, -14.172], [-9.025, 13.815, -14.029], [0.109, 2.31, -14.04], [-7.281, 8.524, -13.978], [-6.192, 13.178, -13.877], [-2.745, 2.832, -14.013], [-4.439, 7.905, -13.977], [-10.572, 11.796, -12.685], [-3.044, 5.317, -12.769], [-4.863, 10.386, -12.657], [-1.909, 9.81, -12.674], [2.586, 4.243, -12.59], [-0.235, 4.757, -12.6], [-7.776, 11.1, -12.472], [-8.68, 8.775, -11.745], [-0.547, 7.432, -11.809], [-8.028, 13.856, -11.571], [0.474, 2.046, -11.462], [-6.182, 8.158, -11.319], [-3.31, 7.632, -11.333], [-1.939, 2.911, -11.303], [-3.613, 10.008, -10.45], [0.988, 4.672, -10.255], [-9.869, 10.38, -10.204], [-1.86, 5.58, -10.164], [-6.088, 10.516, -9.963], [-4.94, 5.894, -10.006], [-9.783, 13.972, -9.774], [-1.921, 7.891, -8.692], [-2.019, 3.667, -8.65], [-6.03, 8.258, -8.599], [-6.037, 12.412, -8.518], [-9.986, 12.014, -8.418], [1.989, 3.832, -8.288], [-3.97, 8.088, -7.215], [0.042, 7.927, -7.173], [-8.016, 8.102, -7.146], [-0.117, 3.911, -7.072], [-7.971, 12.094, -7.044], [-11.982, 12.07, -7.026], [-8.006, 10.066, -5.671], [-8.031, 14.077, -5.644], [-4.01, 6.012, -5.788], [-4.0, 10.072, -5.731], [-0.016, 1.985, -5.617], [-0.015, 5.965, -5.696], [-6.021, 6.021, -4.257], [-6.021, 10.034, -4.257], [-2.007, 2.007, -4.257], [-2.007, 6.021, -4.257], [-10.034, 10.034, -4.257], [2.007, 2.007, -4.257], [-6.021, 8.028, -2.838], [-6.021, 12.041, -2.838], [-2.007, 4.014, -2.838], [-2.007, 8.028, -2.838], [-10.034, 12.041, -2.838], [2.007, 4.014, -2.838], [-4.014, 4.014, -1.419], [-4.014, 8.028, -1.419], [0.0, 0.0, -1.419], [0.0, 4.014, -1.419], [-8.028, 8.028, -1.419], [-8.028, 12.041, -1.419], [-4.014, 6.021, 0.0], [-4.014, 10.034, 0.0], [0.0, 2.007, 0.0], [0.0, 6.021, 0.0], [-8.028, 10.034, 0.0], [-8.028, 14.048, 0.0], [-2.007, 2.007, 1.419], [-2.007, 6.021, 1.419], [-10.034, 10.034, 1.419], [2.007, 2.007, 1.419], [-6.021, 6.021, 1.419], [-6.021, 10.034, 1.419], [-2.007, 4.014, 2.838], [-2.007, 8.028, 2.838], [-10.034, 12.041, 2.838], [2.007, 4.014, 2.838], [-6.021, 8.028, 2.838], [-6.021, 12.041, 2.838], [0.0, 0.0, 4.257], [0.0, 4.014, 4.257], [-8.028, 8.028, 4.257], [-8.028, 12.041, 4.257], [-4.014, 4.014, 4.257], [-4.014, 8.028, 4.257], [0.029, 2.011, 5.696], [0.001, 6.01, 5.638], [-8.014, 10.02, 5.701], [-7.978, 14.042, 5.762], [-4.013, 6.026, 5.624], [-4.088, 10.057, 5.72], [-2.016, 6.01, 7.0], [-6.016, 6.13, 6.999], [1.994, 6.03, 7.024], [-10.021, 13.988, 7.149], [-5.921, 13.989, 7.209], [-6.097, 10.064, 7.236], [-1.995, 8.068, 8.269], [-2.099, 4.003, 8.457], [1.892, 4.102, 8.54], [-9.951, 11.991, 8.6], [-6.099, 8.016, 8.598], [-6.147, 12.017, 8.78], [-8.076, 15.338, 9.631], [-3.918, 8.588, 9.653], [-4.148, 4.128, 9.805], [-0.191, 3.774, 9.954], [-8.108, 12.589, 10.295], [-5.121, 11.334, 10.939], [-6.317, 6.967, 11.044], [2.211, 5.335, 11.15], [-0.418, 5.932, 11.275], [-3.72, 6.478, 11.261], [0.79, 0.897, 11.425], [-8.324, 14.643, 12.264], [-3.602, 8.928, 12.324], [0.819, 3.282, 12.422], [-0.719, 8.361, 12.44], [-6.321, 9.265, 12.403], [-9.735, 9.987, 12.561], [-1.99, 3.533, 12.792], [-6.977, 11.844, 13.313], [-2.301, 6.201, 13.511], [-9.788, 12.488, 13.491], [-4.084, 11.454, 13.487], [-5.194, 6.858, 13.609], [-0.694, 1.091, 13.708], [0.511, 5.662, 13.818], [-7.296, 14.423, 14.852], [-2.656, 8.738, 14.919], [1.896, 2.956, 14.956], [-3.786, 4.163, 14.999], [-5.524, 9.328, 14.933], [-8.419, 9.857, 14.854], [-0.93, 3.547, 15.162], [-4.178, 6.664, 16.255], [-1.317, 6.075, 16.323], [-7.066, 7.232, 16.21], [-8.783, 12.327, 16.154], [-5.924, 11.793, 16.1], [0.411, 0.869, 16.285], [1.557, 5.456, 16.428], [-1.663, 8.586, 17.602], [-2.814, 3.983, 17.685], [-4.528, 9.152, 17.595], [-6.276, 14.282, 17.495], [-7.404, 9.711, 17.528], [-9.132, 14.838, 17.601], [0.053, 3.367, 17.75], [-3.184, 6.506, 18.913], [-0.32, 5.906, 19.025], [-6.069, 7.066, 18.889], [-7.797, 12.206, 18.806], [-4.918, 11.635, 18.86], [-10.657, 12.754, 18.945], [2.543, 5.307, 19.032], [-0.664, 8.438, 20.33], [-1.823, 3.816, 20.443], [-3.534, 8.993, 20.309], [-9.281, 10.112, 20.151], [-6.412, 9.539, 20.224], [-8.15, 14.664, 20.253], [1.029, 3.25, 20.359]]}, "structure_relaxed_in_r2scan": {"lattice_angstrom": [[4.014, 4.014, 0.0], [-12.041, 12.041, 0.0], [-5.192, 4.625, 35.537]], "species": ["Ta", "Ta", "Ta", "Ta", "Ta", "Ta", "Ta", "Ta", "Ta", "Ta", "Ta", "Ta", "Ta", "Ta", "As", "As", "As", "As", "Ta", "Ta", "Ta", "As", "Al", "Al", "Al", "Al", "Al", "Al", "As", "As", "As", "As", "As", "As", "Al", "Al", "Al", "Al", "Al", "Al", "As", "As", "As", "As", "As", "As", "Al", "Al", "Al", "Al", "Al", "Al", "As", "As", "As", "As", "As", "As", "Al", "Al", "Al", "Al", "Al", "Al", "As", "As", "As", "As", "As", "As", "Al", "Al", "Al", "Al", "Al", "Al", "As", "As", "As", "As", "As", "As", "Al", "Al", "Al", "Al", "Al", "Al", "As", "As", "As", "As", "As", "As", "Al", "Al", "Al", "Al", "Al", "Al", "As", "As", "As", "As", "As", "As", "Al", "Al", "Al", "Al", "Al", "Al", "Ta", "Ta", "As", "As", "As", "Ta", "Ta", "Ta", "Ta", "As", "As", "As", "Ta", "Ta", "Ta", "Ta", "Ta", "Ta", "Ta", "Ta", "Ta", "Ta", "Ta", "Ta", "Ta", "Ta", "Ta", "Ta", "Ta", "Ta", "Ta", "Ta", "Ta", "Ta", "Ta", "Ta", "Ta", "Ta", "Ta", "Ta", "Ta", "Ta", "Ta", "Ta", "Ta", "Ta", "Ta", "Ta", "Ta", "Ta", "Ta", "Ta", "Ta", "Ta"], "cartesian_positions_angstrom": [[-1.622, 7.396, -14.159], [-9.007, 13.772, -14.018], [0.106, 2.287, -14.056], [-7.245, 8.538, -13.971], [-6.168, 13.178, -13.891], [-2.773, 2.82, -14.01], [-4.441, 7.903, -13.957], [-10.549, 11.762, -12.712], [-3.053, 5.288, -12.698], [-4.837, 10.384, -12.633], [-1.906, 9.782, -12.667], [2.583, 4.236, -12.588], [-0.226, 4.729, -12.62], [-7.808, 11.113, -12.446], [-8.646, 8.766, -11.737], [-0.554, 7.345, -11.814], [-7.987, 13.858, -11.532], [0.472, 2.039, -11.466], [-6.134, 8.135, -11.257], [-3.328, 7.63, -11.265], [-1.951, 2.879, -11.284], [-3.647, 10.005, -10.358], [0.971, 4.585, -10.259], [-9.781, 10.444, -10.226], [-1.884, 5.532, -10.108], [-6.243, 10.626, -10.043], [-4.928, 5.713, -10.114], [-9.761, 13.985, -9.788], [-1.909, 7.813, -8.694], [-2.008, 3.601, -8.601], [-6.023, 8.349, -8.605], [-6.016, 12.461, -8.522], [-9.985, 12.048, -8.407], [1.985, 3.822, -8.261], [-3.973, 8.109, -7.226], [0.042, 7.934, -7.163], [-8.014, 8.111, -7.157], [-0.108, 3.908, -7.046], [-7.952, 12.103, -7.054], [-11.982, 12.068, -7.022], [-8.008, 10.071, -5.663], [-8.028, 14.076, -5.633], [-4.016, 6.021, -5.784], [-3.992, 10.078, -5.723], [-0.017, 1.979, -5.599], [-0.017, 5.973, -5.68], [-6.021, 6.021, -4.257], [-6.021, 10.034, -4.257], [-2.007, 2.007, -4.257], [-2.007, 6.021, -4.257], [-10.034, 10.034, -4.257], [2.007, 2.007, -4.257], [-6.021, 8.028, -2.838], [-6.021, 12.041, -2.838], [-2.007, 4.014, -2.838], [-2.007, 8.028, -2.838], [-10.034, 12.041, -2.838], [2.007, 4.014, -2.838], [-4.014, 4.014, -1.419], [-4.014, 8.028, -1.419], [0.0, 0.0, -1.419], [0.0, 4.014, -1.419], [-8.028, 8.028, -1.419], [-8.028, 12.041, -1.419], [-4.014, 6.021, 0.0], [-4.014, 10.034, 0.0], [0.0, 2.007, 0.0], [0.0, 6.021, 0.0], [-8.028, 10.034, 0.0], [-8.028, 14.048, 0.0], [-2.007, 2.007, 1.419], [-2.007, 6.021, 1.419], [-10.034, 10.034, 1.419], [2.007, 2.007, 1.419], [-6.021, 6.021, 1.419], [-6.021, 10.034, 1.419], [-2.007, 4.014, 2.838], [-2.007, 8.028, 2.838], [-10.034, 12.041, 2.838], [2.007, 4.014, 2.838], [-6.021, 8.028, 2.838], [-6.021, 12.041, 2.838], [0.0, 0.0, 4.257], [0.0, 4.014, 4.257], [-8.028, 8.028, 4.257], [-8.028, 12.041, 4.257], [-4.014, 4.014, 4.257], [-4.014, 8.028, 4.257], [0.051, 2.013, 5.687], [0.018, 6.013, 5.636], [-8.006, 10.023, 5.683], [-7.972, 14.046, 5.759], [-4.005, 6.029, 5.624], [-4.094, 10.055, 5.701], [-1.995, 6.021, 7.002], [-6.023, 6.152, 6.988], [2.023, 6.048, 7.021], [-10.011, 13.985, 7.168], [-5.905, 14.002, 7.209], [-6.091, 10.059, 7.228], [-1.98, 8.095, 8.25], [-2.054, 4.024, 8.464], [1.944, 4.127, 8.525], [-9.924, 11.99, 8.626], [-6.126, 8.017, 8.595], [-6.112, 12.017, 8.751], [-8.058, 15.308, 9.648], [-3.934, 8.532, 9.621], [-4.123, 4.199, 9.78], [-0.118, 3.893, 9.96], [-8.037, 12.589, 10.325], [-5.267, 11.295, 10.983], [-6.391, 6.98, 11.091], [2.143, 5.297, 11.212], [-0.442, 6.077, 11.2], [-3.781, 6.446, 11.223], [0.746, 0.842, 11.446], [-8.357, 14.632, 12.312], [-3.668, 8.912, 12.282], [0.818, 3.195, 12.424], [-0.842, 8.388, 12.436], [-6.367, 9.302, 12.423], [-9.763, 10.0, 12.588], [-1.898, 3.526, 12.77], [-7.031, 11.864, 13.296], [-2.32, 6.203, 13.498], [-9.831, 12.475, 13.542], [-4.097, 11.449, 13.47], [-5.233, 6.848, 13.596], [-0.709, 1.066, 13.736], [0.489, 5.634, 13.764], [-7.305, 14.392, 14.884], [-2.673, 8.713, 14.918], [1.898, 2.939, 14.998], [-3.805, 4.135, 14.955], [-5.54, 9.292, 14.942], [-8.429, 9.841, 14.876], [-0.931, 3.536, 15.191], [-4.209, 6.623, 16.221], [-1.351, 6.077, 16.299], [-7.111, 7.187, 16.185], [-8.785, 12.298, 16.174], [-5.951, 11.761, 16.094], [0.383, 0.833, 16.298], [1.512, 5.422, 16.395], [-1.688, 8.56, 17.606], [-2.819, 3.98, 17.641], [-4.535, 9.142, 17.572], [-6.281, 14.261, 17.499], [-7.407, 9.688, 17.512], [-9.154, 14.813, 17.606], [0.053, 3.364, 17.751], [-3.202, 6.467, 18.88], [-0.356, 5.889, 18.988], [-6.079, 7.035, 18.834], [-7.802, 12.169, 18.782], [-4.942, 11.615, 18.848], [-10.618, 12.741, 18.946], [2.536, 5.296, 19.002], [-0.685, 8.43, 20.283], [-1.83, 3.821, 20.383], [-3.542, 8.97, 20.256], [-9.265, 10.11, 20.147], [-6.42, 9.494, 20.181], [-8.15, 14.66, 20.232], [1.044, 3.25, 20.311]]}}], "notes_on_the_results": {"notes": ["in cells 1, 2, 3 and 4 the two interfaces together are rich in the semiconductor's anions, as the search could choose among a face's endings and add atoms; a real contact with fewer to draw on could have another barrier", "in 3 of its 4 cells the two crystals have mixed, so the interface isn't abrupt: the barrier there is that of the mixed layer found, and not of the contact's own crystal and face, and the interface energy includes the heat of that reaction, as far as this thin cell and short search let it go", "the search could add or remove atoms at the chemical potentials given, as if from a reservoir, and the interface energy includes what that gained; had the two crystals been their only source, with pure elements left over, the same cells would give 1.27 J/m², or less if those elements reacted in turn"]}, "run_times": ["structure search with the learned potential PET-MAD, 7 runs (89 to 166 atoms): 246 to 816 s each on 16 vCPUs (AMD EPYC, Intel Xeon).", "r²SCAN relaxation in our DFT code, 4 runs (89 to 166 atoms): 98 to 339 s each on 16 vCPUs (AMD EPYC).", "r²SCAN single point in our DFT code (89 atoms): 437 s on 16 vCPUs (AMD EPYC).", "r²SCAN single point in our DFT code, 2 runs (144 to 148 atoms): 198 to 296 s each on 16 vCPUs (AMD EPYC).", "r²SCAN single point in our DFT code (166 atoms): 201 s on 60 vCPUs (Intel Xeon)."]}